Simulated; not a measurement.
{"step": "Al(C2H5)2* → Al(C2H5)* + C2H5*", "face": "NiAl(100)", "about": "Part of a network of reactions for the thermal atomic layer deposition of NiAl on itself. The slab was cut from the crystal at rev-vdW-DF2's lattice (a = 2.881 Å), and is 8.6 Å thick, with its lowest 57% of atoms held and Al outermost. In rev-vdW-DF2 its surface energy is 26% above that of the lowest face that was tried, (110), at chemical potentials midway between those of the film's equilibria with its two neighbouring solids. In rev-vdW-DF2's tests of this slab with Cl, CO and an adatom, a finer k-mesh than the energies' moved an energy of adsorption by up to 0.02 eV (1.4%), a wider cell (where the site was the same) by 0.007 eV (0.4%), and more held layers by 0.03 eV (1.9%), where the percentages are of those energies' mean size.", "method": "Plane-wave PAW DFT in our DFT code. rev-vdW-DF2 made the structures and vibrations, from starts that learned potentials proposed, and r²SCAN+rVV10, optB88-vdW and RPBE are single points on those structures. optB88-vdW is close kin to rev-vdW-DF2, so their agreement shows little, and RPBE has no dispersion, so it binds large fragments too weakly. A star marks what is adsorbed. Each fragment is alone in its cell on a clean face, where a film that grows is crowded and rough. Energies are electronic, with no zero-point energy unless they say so. The slab is Al48Ni36, with its lowest 48 atoms held, in a cell of 1.00 nm² by 27.5 Å, with a dipole correction. Its k-mesh is 2×2 shifted for structures and 3×3 shifted for energies, which are extrapolated from a Gaussian smearing of 0.2 eV. Each energy had a search for lower electronic states. rev-vdW-DF2's also tested for a magnet, and the other methods have spin only where it found one. Wavenumbers are with the slab held still, so by the reduced mass the stretch of a bond to one of its atoms is too low, by up to about half where that atom is much the lighter. Reactants and products are each at their lowest found, and apart, from runs that aren't among those timed here. Atoms count as bonded within 1.22 times the sum of their covalent radii plus 0.1 Å, and hollows of different stacking aren't told apart.", "search": "The learned potential PET-MAD began 18 scans and 40 guesses with the bonds half made, and refined the lowest, which it also tried at 24 other places. Another learned potential climbed from 32 copies of the lowest tops. DFT tried 2 of the lowest paths, and a lower one may exist. Moves between sites and conformers are taken to be faster than the step. One calculator jumped between all these structures, which is the likely cause of any warning on its trajectory's energy.", "known_errors": ["Against 15 barriers of small molecules on Ru, Rh, Ir and NiAl, derived from measurements (three are those of functionals that match molecular beams, one of them RPBE), the mean absolute error was 0.41 eV (46% of the mean size) in rev-vdW-DF2, 0.50 (55%) in r²SCAN+rVV10, 0.35 (39%) in optB88-vdW and 0.16 (18%) in RPBE. On average rev-vdW-DF2 put the 7 from the gas 0.56 eV (77%) too low, the 5 splittings on the surface 0.29 eV (31%) too low and the 3 recombinations 0.28 eV (22%) too high. In rev-vdW-DF2, 29 differences between them of over 0.2 eV (0.87 on average) were 58% off, and 86% had the right sign. So rev-vdW-DF2 missed our pass mark (0.2 eV and 25%, with differences under 50% off and 85% right in sign). RPBE met it. Trends between faces are barely tested. No measured case had a halogen, a precursor or a large ligand, or was on Mo or a silicide.", "In all 26 whole reactions that were checked against tabulated enthalpies (of metal halides, carbonyls and RuO₄), all four methods put the way from the gaseous precursor to the film too far uphill, by a mean 1.6 to 1.9 eV a molecule (47% to 57% of the mean size). Their spread doesn't show this error, and how it's shared among the steps is unknown.", "A random 162 steps were searched again on PET-MAD alone, about three times as hard and from another seed. In rev-vdW-DF2 its top was over 0.1 eV lower (about 14% of a typical barrier) in 24, and that much higher in 11. Only 10 of the lower ones were converged saddles that lead to the products, and those were at most 0.5 eV lower.", "As a test of the program alone, VASP made r²SCAN+rVV10 single points on the same structures for 1099 steps of smaller fragments without spin. Its barriers differed from our DFT code's by a mean 0.004 eV (0.6% of their mean size), and by at most 0.03."], "outcome": "The top is a saddle that was converged on DFT's forces, with a negative curvature along its mode. DFT relaxations from its two sides gave the structures before and after it. Those could stop at 0.05 eV/Å, so either may be a shelf and no true minimum. The Al–C distance is already 2.58 Å in the minimum before this saddle, which is past what counts as a bond. DFT also followed that first stretch, and its top lies 0.06 eV lower in rev-vdW-DF2, though that is no converged saddle.", "top_above_the_reactants_eV": {"rev-vdW-DF2": 0.1, "r²SCAN+rVV10": 0.21, "optB88-vdW": 0.07, "RPBE": 0.09, "range": "0.14 eV, 119% of their mean size (0.14 eV without RPBE)"}, "reaction_energy_eV": {"rev-vdW-DF2": -0.82, "r²SCAN+rVV10": -0.79, "optB88-vdW": -0.87, "RPBE": -1.02, "range": "0.23 eV, 26% of their mean size (0.08 eV without RPBE)", "signs": "agree"}, "rates": {"about": "By transition-state theory, at kT/h over the highest in free energy of the top and the two sides, with no tunnelling, diffusion or count of equivalent paths. Where two fragments meet, a constant is per site, and is to be multiplied by both coverages. The adsorbate's atoms vibrate harmonically on a rigid slab, with imaginary modes and those under 50 cm⁻¹ raised to that, which understates the entropy of what is loosely bound.", "°C": [200, 300, 400], "forward": {"rev-vdW-DF2_zero_point_change_to_the_top_eV": 0.0, "rev-vdW-DF2_prefactor_over_the_top_at_300_°C_per_s": "2.4e+12", "log10_rate_constant_per_s": {"rev-vdW-DF2": [11.3, 11.5, 11.6], "r²SCAN+rVV10": [10.2, 10.6, 10.8], "optB88-vdW": [11.6, 11.8, 11.9], "RPBE": [11.5, 11.6, 11.7], "range": [1.4, 1.2, 1.1], "range_without_RPBE": [1.4, 1.2, 1.1]}}, "backward": {"rev-vdW-DF2_zero_point_change_to_the_top_eV": -0.01, "rev-vdW-DF2_prefactor_over_the_top_at_300_°C_per_s": "1.2e+12", "log10_rate_constant_per_s": {"rev-vdW-DF2": [2.4, 4.1, 5.3], "r²SCAN+rVV10": [1.6, 3.5, 4.8], "optB88-vdW": [2.2, 3.9, 5.2], "RPBE": [0.4, 2.5, 3.9], "range": [2.0, 1.6, 1.4], "range_without_RPBE": [0.8, 0.6, 0.5]}}}, "in_rev-vdW-DF2": {"apart": {"Al(C2H5)2*": "Al to 4 Al; C to 1 Al", "Al(C2H5)*": "Al to 4 Al", "C2H5*": "C to 1 Al"}, "along_the_path": {"before": {"eV_against_the_top_on_the_structures_mesh": -0.06, "parting_Al1–C9_Å": 2.58, "bonded": "Al to 4 Al; C to 1 Al"}, "top": {"eV_against_the_top_on_the_structures_mesh": 0.0, "parting_Al1–C9_Å": 2.99, "bonded": "Al to 2 Al; C to 1 Al"}, "after": {"eV_against_the_top_on_the_structures_mesh": -0.86, "parting_Al1–C9_Å": 4.56, "bonded": "Al to 4 Al; C to 1 Al"}}, "at_the_top": {"bonds_to_the_slab_Å": {"Al1–Al(s)": [2.58, 2.59], "C9–Al(s)": [2.05]}, "own_bonds_Å": {"Al1–C2": 1.99, "C2–C5": 1.53, "C9–C12": 1.53}, "bader_charge_e": "not given, as its basins were doubtful", "work_function_eV": {"clean": 4.22, "with_it": 4.07}, "largest_move_of_a_slab_atom_Å": 0.22, "wavenumbers_cm-1": "36i 39 52 65 68 113 144 165 183 223 228 252 279 416 539 559 585 859 895 922 931 983 989 1147 1160 1178 1210 1344 1366 1376 1391 1414 1435 1448 1457 2847 2849 2873 2900 2928 2933 2946 2968 2979 3008", "structure_Å": "Al1 0.00 0.00 2.08; C2 -0.09 -0.27 4.05; H3 -1.15 -0.28 4.36; H4 0.26 -1.31 4.17; C5 0.73 0.67 4.94; H6 1.78 0.72 4.62; H7 0.34 1.70 4.91; H8 0.72 0.35 5.99; C9 -1.22 2.72 2.23; H10 -1.33 1.80 2.84; H11 -2.24 3.17 2.30; C12 -0.20 3.65 2.89; H13 -0.41 3.82 3.96; H14 -0.20 4.65 2.41; H15 0.83 3.25 2.81; Al(s) -0.32 -1.53 0.02; Al(s) 1.38 0.91 0.09; Al(s) -1.04 2.46 0.21"}}, "run_times": ["a search for a fragment's poses with the learned potential PET-MAD (99 atoms): 883 s on 16 vCPUs (AMD EPYC).", "a search for a step's saddles with the learned potential PET-MAD (99 atoms): 1,807 s on 16 vCPUs (AMD EPYC).", "rev-vdW-DF2 search for a saddle and its ends in our DFT code, with the learned potential PET-MAD choosing the steps, 3 runs (99 atoms): 143 to 2,115 s each on 16 vCPUs (AMD EPYC, Intel Xeon).", "rev-vdW-DF2 relaxation of a slab in our DFT code (84 atoms): 53 s on 16 vCPUs (Intel Xeon).", "rev-vdW-DF2 single point on a slab in our DFT code, with a search for lower electronic states, 3 runs (84 to 99 atoms): 37 to 614 s each on 16 vCPUs (AMD EPYC, Intel Xeon).", "r²SCAN+rVV10 single point on a slab in our DFT code, with a search for lower electronic states, 2 runs (84 to 99 atoms): 130 to 283 s each on 16 vCPUs (AMD EPYC, Intel Xeon).", "optB88-vdW single point on a slab in our DFT code, with a search for lower electronic states, 2 runs (84 to 99 atoms): 73 to 94 s each on 16 vCPUs (Intel Xeon).", "RPBE single point on a slab in our DFT code, with a search for lower electronic states, 2 runs (84 to 99 atoms): 38 to 44 s each on 16 vCPUs (AMD EPYC, Intel Xeon).", "searches for saddles and their ends with a learned potential, and not DFT (99 atoms): 24 s on one shared H100.", "rev-vdW-DF2 force constants of an adsorbate by finite differences in our DFT code, 3 runs (99 atoms): 405 to 704 s each on 16 vCPUs (AMD EPYC, Intel Xeon)."]}